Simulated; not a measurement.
{"formula": "SbP2O7", "space_group": "P2_1", "property": "Mössbauer parameters", "of": {"nucleus": "121Sb"}, "method": {"name": "r²SCAN", "program": "dft", "known_error": "In our tests its isomer shifts missed 16 measured ones by 0.5 mm/s on average, and its quadrupole couplings missed 83 measured ones of various elements, three of them Sb's, by 10% in the median."}, "notes": ["The parameters are for atoms at rest. Velocities are for the γ ray of 37.13 keV. The coupling is eQVzz, for the ground level's tabulated quadrupole moment Q of −543 mb (Stone, IAEA, INDC(NDS)-0833, 2021).", "The hyperfine field rests on the calculated magnetic order, leaves out its orbital and dipolar parts, and isn't given as a value. At Sb in Pd₂MnSb it was 15% too large (Phys. Rev. C 13, OSTI 7362589).", "The isomer shift is against InSb, from the density at the nucleus by a straight line that is fitted to the measured shifts of 16 sites. In our tests that line put InSb itself at +0.47 mm/s, and not at zero. How well it ranks similar crystals hasn't been tested.", "Spin–orbit coupling is left out, which can move the gradients at and beside Sb. In our tests it moved some heavy elements' by next to nothing, and Bi's in Bi₂Se₃ by over half.", "The gradients are those of the magnetic state, whose order, uneven filling of the orbitals or slight distortion can give a site a gradient or an asymmetry that the structure's symmetry forbids.", "The remaining notes are on the crystal's structure and ground state.", "r²SCAN can choose the wrong magnetic order, or give one to a crystal that really has none."], "caution": "The crystal's structure or ground state is in some doubt; see the notes after the results.", "values": {"sites": {"Sb": {"isomer_shift_mm_per_s": -3.28, "quadrupole_coupling_mm_per_s": -1.38, "Vzz_1e21_V_per_m2": 3.15, "asymmetry": 0.77, "Vzz_axis": "at 38° to its shortest bond (to O)", "contact_hyperfine_field_T": null}}}, "structure": {"cell": {"a": 4.97, "b": 8.376, "c": 7.171, "beta": 109.05}, "sites": [["Sb", "2a", 0.2177, 0, 0.2253], ["P", "2a", 0.2052, 0.7302, 0.596], ["P", "2a", 0.3986, 0.3181, 0.02], ["O", "2a", 0.0543, 0.1961, 0.3407], ["O", "2a", 0.1141, 0.8241, 0.4049], ["O", "2a", 0.1848, 0.4542, 0.9779], ["O", "2a", 0.2664, 0.1523, 0.008], ["O", "2a", 0.3719, 0.5791, 0.5881], ["O", "2a", 0.4095, 0.8489, 0.7562], ["O", "2a", 0.4092, 0.82, 0.1078]], "relaxed_in": "r²SCAN", "starting_structure": "a calculated one from the Materials Project"}, "ground_state": {"method": "r²SCAN", "program": "dft", "energy_above_hull_meV_per_atom": 69, "magnetic_order": "antiferromagnetic"}, "notes_on_the_results": {"notes": ["At Sb the calculation gives a contact hyperfine field of size 723.8 T.", "By Löwdin's projections, Sb's valence shell holds 1.46 s and 1.55 p electrons, of which the p orbital along the axis of Vzz holds 0.50 electrons, and the two across it 0.52 each on average. These counts move charge from anions to cations, so they compare only between sites with like neighbours, and to about 0.03 electron. In our tests an imbalance of under 0.2 electron followed the gradient poorly. In a few test crystals an s electron was worth about −19 mm/s of shift, and a p electron +1.", "The remaining notes are on the crystal's structure and ground state.", "The crystal lies 69 meV per atom above another structure of this formula, one from the Materials Project in space group Pna2_1.", "In r²SCAN, a gap as narrow as this crystal's is often half the real one, or less.", "By the formula's charges, its Sb has a partly filled s shell, so in the real crystal those ions may split into two valences, and have no moments. In our tests the lowest forms of BaBiO₃, SrBiO₃ and BiO₂ had two Bi sites and no moments."]}, "run_times": {"this_property": ["r²SCAN single point with electric field gradients (20 atoms, 144 k-points, spin-polarised): 50 s on 16 vCPUs (AMD EPYC).", "r²SCAN single point (20 atoms, 144 k-points, spin-polarised): 74 s on 16 vCPUs (AMD EPYC).", "Together these used 33 vCPU-minutes."]}}